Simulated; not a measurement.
{"material": "amorphous La₅₅Zr₃₇Y₈ oxynitride with 39% N", "family": "amorphous high-κ oxides", "design": {"base": "La", "second": "Y", "second_percent": 8, "third": "Zr", "third_percent": 37, "fourth": null, "fourth_percent": 0, "nitrogen": 39}, "nominal_atomic_percent": {"La": 22.82, "N": 22.82, "O": 35.69, "Y": 3.32, "Zr": 15.35}, "method": "One cell of this glass, which learned potentials quenched from the melt and DFT then relaxed. One cell's values scatter about the glass's. Springs kept the hot anions from pairing. So fast a quench leaves more disorder than a real glass has, and the composition may really crystallise or unmix. VASP then calculated the cells in r²SCAN+rVV10 at one k-point, without spin. A cell counts as relaxed if no force is over 0.15 eV/Å. A learned potential proposes how the ions follow a strain or a field, and directions in which it slides are pinned. That can leave one cell's modulus a fifth too high. The moduli are Voigt's averages, an upper bound. Neighbours are counted within 1.32 times the cation's usual distance to its three nearest anions, and their means are over the cations. The mean bond length averages each kind of bond's median. The formation energy is from the elements' crystals and molecules, whose runs had their own cutoff and k-meshes, with no correction. The electrons' responses are plain r²SCAN's. The spectrum is of independent electrons on a finer mesh, with the empty bands raised by HSE06's shift. Tauc's line is fitted where α is 30,000 to 200,000 per cm, and no gap is given where it ends well below the cells' lowest transitions. The index is at 633 nm, from ε∞ in a finite field, with that spectrum's dispersion.", "check_against_measurements": {"summary": "Against measurements on dense films and bulk glasses of oxides and oxynitrides, this method's mean error, and its root-mean-square error in a change, were: density 1% low and 5% (45 cases); Young's modulus 18% low and 21% (29 cases); index 1% high and 3% (34 cases); dielectric constant κ 3% low and 37% (76 cases); Tauc gap 13% low and 23% (31 cases, and 1 with no value). Over amorphous materials of all sorts, they were 1% high and 2% for 50 bond lengths, and 1% high and 13% for 53 coordination numbers. No formation energy or thermal conductivity was compared.", "properties": {"density": {"bar": "met", "least_change_taken_as_resolved": "12%"}, "Young's modulus": {"bar": "missed, with an error in a change of 21% (23% among films), against a bar of 11% and 64% for predicting no change", "least_change_taken_as_resolved": "26%"}, "refractive index": {"bar": "missed, with an error in a change of 4.1% among films, against a bar of 3.5% and 19% for predicting no change", "least_change_taken_as_resolved": "7%"}, "dielectric constant κ": {"bar": "missed, with an error in a change of 37% (45% among films), against a bar of 15% and 90% for predicting no change", "least_change_taken_as_resolved": "57%"}, "Tauc gap": {"bar": "missed, with an error in a change of 23%, against a bar of 9% and 39% for predicting no change", "least_change_taken_as_resolved": "26%"}, "mean bond length": {"bar": "missed, with an error in a change of 2.7% among films, against a bar of 2% and 22% for predicting no change", "least_change_taken_as_resolved": "4%"}, "mean coordination number": {"bar": "missed, with an error in a change of 13% (15% among films), against a bar of 10% and 69% for predicting no change", "least_change_taken_as_resolved": "17%"}}}, "known_limit": "In the comparison with measurements, five of nine films with much La or Zr had a calculated κ of 1.6 to 1.8 times the measured one, though two of LaLuO₃ had a third too little. So a rise in κ that comes from adding either may not be real.", "atoms_in_the_cell": {"La": 23, "N": 22, "O": 36, "Y": 3, "Zr": 15}, "density_g_per_cm3": 6.013, "youngs_modulus_gpa": 93.872, "mean_coordination": 5.805, "mean_bond_length_angstrom": 2.355, "formation_energy_ev_per_atom": -2.866, "static_dielectric_constant": 29.06, "refractive_index": 2.416, "tauc_gap_ev": 3.122, "bulk_modulus_gpa": 104.205, "shear_modulus_gpa": 34.771, "electronic_dielectric_constant": 5.448, "hse06_gap_between_levels_at_gamma_ev": 3.065, "failures": [], "structure_from_the_learned_potential": {"cubic_cell_side_angstrom": 11.66, "positions_angstrom": {"La": [[1.967, 8.767, 2.477], [8.373, 6.892, 9.043], [4.63, 1.096, 7.01], [2.796, 0.97, 2.61], [11.44, 8.791, 10.524], [2.386, 9.967, 7.518], [8.49, 10.748, 9.961], [2.583, 6.726, 11.321], [5.75, 4.366, 11.584], [9.256, 3.111, 9.932], [2.799, 3.799, 8.832], [10.839, 2.943, 3.011], [5.525, 0.669, 10.33], [6.198, 1.967, 3.828], [2.252, 11.499, 10.933], [8.117, 10.341, 3.857], [10.4, 8.766, 6.795], [8.316, 1.572, 1.367], [9.697, 4.489, 6.358], [8.948, 7.866, 1.119], [1.564, 3.415, 5.52], [8.592, 1.055, 6.719], [0.216, 1.048, 8.156]], "N": [[5.443, 8.071, 6.09], [2.807, 5.393, 4.521], [7.046, 6.03, 7.146], [10.246, 6.261, 10.573], [0.192, 10.739, 6.481], [4.038, 5.649, 1.39], [9.519, 5.565, 1.997], [9.592, 9.0, 9.017], [6.065, 8.859, 3.141], [6.183, 8.538, 8.853], [4.256, 8.467, 0.751], [4.485, 10.636, 6.264], [6.962, 3.478, 1.734], [0.92, 4.202, 1.951], [8.068, 9.065, 6.064], [6.129, 5.81, 3.892], [1.206, 4.767, 10.683], [0.353, 7.156, 1.403], [4.287, 5.058, 7.164], [6.768, 0.102, 2.315], [3.904, 2.938, 3.887], [9.99, 0.339, 3.359]], "O": [[6.678, 6.911, 0.564], [1.352, 5.222, 7.269], [0.954, 10.562, 9.309], [4.237, 0.095, 0.557], [5.841, 3.007, 5.992], [0.932, 10.666, 3.328], [0.872, 1.007, 1.07], [8.269, 3.057, 7.652], [8.908, 6.104, 4.713], [10.202, 6.396, 7.646], [1.562, 1.93, 10.041], [1.166, 7.338, 9.467], [3.777, 11.497, 8.987], [6.954, 0.264, 5.313], [3.043, 7.755, 7.467], [2.838, 8.374, 4.681], [3.075, 2.823, 0.987], [4.967, 2.861, 9.433], [6.471, 10.015, 11.412], [11.285, 4.528, 4.647], [8.523, 3.206, 4.136], [7.697, 1.406, 10.887], [10.87, 1.807, 6.045], [1.169, 9.874, 0.575], [6.755, 11.607, 8.205], [3.826, 10.542, 3.03], [9.702, 0.847, 8.87], [2.431, 2.091, 7.241], [0.326, 7.445, 5.38], [4.577, 6.511, 10.013], [10.969, 3.73, 8.495], [1.062, 1.716, 4.016], [7.366, 4.656, 9.935], [9.734, 10.056, 0.292], [10.569, 3.035, 0.394], [9.686, 8.569, 3.062]], "Y": [[11.19, 11.007, 1.669], [10.84, 6.607, 3.652], [6.342, 4.035, 7.969]], "Zr": [[11.577, 0.17, 4.764], [7.917, 4.808, 3.083], [11.655, 5.663, 9.073], [11.181, 5.451, 0.634], [4.724, 4.671, 5.146], [4.944, 6.985, 7.791], [2.912, 4.367, 2.518], [5.635, 8.187, 10.893], [7.203, 7.13, 5.452], [1.144, 2.943, 0.183], [4.533, 9.356, 4.681], [5.382, 7.035, 2.198], [6.397, 9.755, 7.155], [2.086, 6.698, 5.968], [5.401, 10.362, 1.635]]}}, "structure_relaxed_by_dft": {"cubic_cell_side_angstrom": 11.642, "positions_angstrom": {"La": [[1.874, 8.735, 2.567], [8.368, 6.912, 9.023], [4.538, 1.024, 6.865], [2.734, 0.894, 2.637], [11.407, 8.762, 10.612], [2.333, 9.931, 7.617], [8.432, 10.711, 9.959], [2.498, 6.673, 11.364], [5.77, 4.423, 11.621], [9.203, 3.159, 9.895], [2.765, 3.77, 8.866], [10.784, 2.972, 3.026], [5.469, 0.817, 10.199], [6.2, 1.932, 3.797], [2.239, 11.499, 10.995], [8.15, 10.357, 3.946], [10.421, 8.771, 6.847], [8.349, 1.519, 1.321], [9.717, 4.484, 6.316], [8.623, 8.076, 1.251], [1.54, 3.332, 5.527], [8.488, 1.128, 6.718], [0.171, 1.048, 8.205]], "N": [[5.485, 8.147, 6.103], [2.832, 5.217, 4.483], [6.986, 6.055, 7.155], [10.227, 6.23, 10.486], [0.171, 10.757, 6.528], [3.981, 5.538, 1.401], [9.453, 5.697, 2.007], [9.612, 9.011, 9.052], [6.308, 8.842, 3.107], [6.127, 8.568, 8.889], [4.206, 8.426, 0.73], [4.246, 10.577, 6.177], [7.005, 3.417, 1.791], [0.883, 4.224, 1.912], [8.101, 9.072, 6.171], [6.122, 5.779, 3.929], [1.22, 4.749, 10.597], [0.421, 7.14, 1.299], [4.224, 5.082, 7.087], [6.834, 0.097, 2.305], [3.888, 2.753, 3.932], [9.948, 0.364, 3.456]], "O": [[6.551, 6.751, 0.691], [1.294, 5.22, 7.199], [0.914, 10.578, 9.414], [4.387, 11.631, 0.424], [5.872, 2.961, 6.017], [0.992, 10.726, 3.414], [0.682, 1.026, 1.087], [8.23, 3.123, 7.658], [8.944, 6.231, 4.726], [10.214, 6.437, 7.581], [1.533, 1.927, 10.054], [1.161, 7.387, 9.379], [3.704, 11.521, 8.966], [6.818, 0.153, 5.349], [3.068, 7.773, 7.24], [3.671, 7.831, 3.786], [2.969, 2.678, 1.005], [4.937, 2.995, 9.51], [6.808, 9.569, 0.012], [11.296, 4.596, 4.606], [8.538, 3.328, 4.229], [7.662, 1.408, 10.859], [10.858, 1.878, 6.05], [1.156, 9.897, 0.665], [6.677, 0.01, 8.189], [3.936, 10.542, 2.984], [9.601, 0.858, 8.814], [2.372, 2.082, 7.264], [0.718, 7.611, 5.032], [4.564, 6.416, 9.957], [10.933, 3.745, 8.474], [1.009, 1.755, 3.966], [7.356, 4.704, 9.912], [9.691, 10.125, 0.297], [10.503, 3.137, 0.369], [9.821, 8.738, 3.021]], "Y": [[11.124, 10.933, 1.767], [10.826, 6.681, 3.622], [6.299, 4.07, 7.978]], "Zr": [[11.541, 0.221, 4.813], [7.875, 4.838, 3.068], [0.0, 5.683, 9.038], [11.035, 5.498, 0.634], [4.731, 4.573, 5.136], [4.941, 6.991, 7.779], [2.864, 4.244, 2.501], [5.588, 8.014, 10.96], [7.203, 7.143, 5.455], [1.038, 2.946, 0.178], [4.72, 9.371, 4.548], [5.086, 7.012, 2.393], [6.38, 9.747, 7.182], [2.16, 6.522, 5.93], [5.525, 10.328, 1.578]]}}, "run_times": ["melt and quench on the learned potential PET-MAD-S 1.6 (with VASP's single points, to correct its pressure), 6 runs (99 to 101 atoms): 10,000 to 10,566 s each on 4 vCPUs (AMD EPYC).", "r²SCAN+rVV10 relaxation in VASP, 6 runs (99 to 101 atoms): 1,313 to 5,251 s each on 16 vCPUs (AMD EPYC, Intel Xeon).", "r²SCAN response to a field in VASP, 4 runs (99 to 101 atoms): 3,987 to 9,285 s each on 16 vCPUs (AMD EPYC).", "r²SCAN response to a field in VASP (again, by damped steps, as the Born charges had missed their sum rule) (101 atoms): 6,909 s on 16 vCPUs (AMD EPYC).", "r²SCAN+rVV10 force constants in VASP, 4 runs (99 to 101 atoms): 1,047 to 2,132 s each on 16 vCPUs (AMD EPYC, Intel Xeon).", "r²SCAN+rVV10 elastic constants in VASP, 6 runs (99 to 101 atoms): 2,156 to 3,685 s each on 16 vCPUs (AMD EPYC, Intel Xeon).", "HSE06 levels in VASP, 4 runs (99 to 101 atoms): 425 to 1,108 s each on 16 vCPUs (AMD EPYC, Intel Xeon).", "r²SCAN optical spectrum in VASP, 4 runs (99 to 101 atoms): 1,046 to 2,014 s each on 16 vCPUs (AMD EPYC, Intel Xeon)."]}